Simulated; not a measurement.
{"formula": "HfV2Ga4", "space_group": "I4/mmm", "property": "electron–phonon coupling and superconductivity", "method": {"name": "An attempt at harmonic phonons and their coupling to the electrons by linear response in r²SCAN, without spin–orbit coupling, and then at the isotropic Eliashberg equations, with an assumed μ* of 0.13, the conventional value (arXiv:cond-mat/9604124), which we take at the phonons' root mean square energy", "program": "dft", "known_error": "In our tests on 39 superconductors it gave 0.3 to 5.5 times the measured transition temperature, and typically 1.3 times, on 20 its λ was typically 1.5 times the value inferred from experiment, and a few metals that hardly superconduct, or don't, got transitions of up to 12 K."}, "caution": "Some of these results are doubtful; see the notes after them.", "values": {"electron_phonon_coupling_lambda": null, "superconducting_temperature_K": null}, "structure": {"cell": {"a": 6.421, "c": 5.206}, "sites": [["Hf", "2a", 0, 0, 0], ["V", "4d", 0, 0.5, 0.25], ["Ga", "8h", 0.3031, 0.3031, 0]], "relaxed_in": "r²SCAN", "starting_structure": "a calculated one from the Materials Project"}, "measured": ["The measured superconducting critical temperature is 4.1 K (quoted by Ferreira et al., Physical Review B, 2018)."], "ground_state": {"method": "r²SCAN", "program": "dft", "energy_above_hull_meV_per_atom": 0, "magnetic_order": "antiferromagnetic"}, "notes_on_the_results": {"notes": ["No value is given. The ground state has moments, which a run in PBEsol didn't keep, and this calculation is of the crystal without them.", "The run's numbers follow all the same. They may be far off.", "The DFT code relaxed the crystal again in r²SCAN, where its volume is 1.6% smaller. Linear response gave its harmonic phonons and their coupling to the electrons, on a mesh that stands for a supercell 15 Å wide. The electrons' smearing of 0.4 eV, with which the phonons were calculated, can hide a weak charge-density wave. For the sums over the Fermi surface, the phonons and their coupling were interpolated onto a much denser mesh.", "Coupling: λ = 0.20, with 0.29 states per eV per atom at r²SCAN's Fermi level. The phonons that couple have a logarithmic mean of 19.6 meV and a root mean square of 24.4 meV, so λ⟨ω²⟩ = 122 meV². That product goes inversely as the mass of the atoms that move, so it weighs light atoms most, and compares the strength of scattering only between crystals of like masses. The highest phonon is 40.0 meV.", "Phonons under 20.8 meV give half of λ. By wavevector, the 24% of the zone that couples most strongly gives half. The three lowest of the 21 branches give 24%. By the atoms that move, Hf gives 0.04, V gives 0.07 and Ga gives 0.10.", "Transition: the isotropic Eliashberg equations give none down to 0.1 K with an assumed repulsion of μ* = 0.13, or even 0.10.", "The coupling makes the electrons 1 + λ = 1.20 times as heavy, and with that their heat capacity over the temperature is γ = 5.69 mJ/(mol K²) per formula unit. The bands alone give a plasma energy of E = 2.5 eV and a Fermi speed of v = 0.35 × 10⁶ m/s, in the mean over directions. With no isotropic transition, no gap, penetration depth or coherence length is given.", "With an eighth of the points on the mesh for the Fermi surface, λ comes out 3% lower. The full mesh's density of states is within 3% of the converged one. The phonons' own mesh wasn't refined. The phonons were calculated directly at none of the wavevectors that would double the primitive cell, so an instability there could be missed.", "The remaining notes are on the crystal's structure and ground state.", "Only some starts reach its moments, and DFT often gives such a metal moments that the real one lacks, so this one's may not be real."]}, "run_times": {"this_property": ["r²SCAN single point, 2 runs (7 atoms): 7 s (96 k-points) and 15 s (864 k-points) on 4 vCPUs (AMD EPYC).", "r²SCAN relaxation (7 atoms, 7×7×7 k-mesh, 5 steps): 13 s on 4 vCPUs (AMD EPYC).", "r²SCAN DFPT electron–phonon coupling with its ground state, Boltzmann resistivity and Eliashberg equations (7 atoms, 6×6×6 k-mesh, 3×3×3 q-mesh, 16×16×16 fine k- and q-mesh): 6.4 min on 60 vCPUs (Intel Xeon).", "Together these used 6.4 vCPU-hours."]}}